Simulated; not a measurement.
{"material": "amorphous In₉₅Sn₅ oxide", "nominal_atomic_percent": {"In": 37.62, "O": 60.4, "Sn": 1.98}, "how_its_cells_were_made": "The learned potential PET-MAD-S 1.6 cooled 6 melts of about 101 atoms (starting temperature 3200 to 3600 K) at 73 to 210 K/ps, with its pressure corrected to DFT's, to 45% of their starting temperature, and then to 300 K in a few ps. VASP, in r²SCAN+rVV10 without spin, then relaxed each glass's atoms and volume at 0 K. Springs kept the hot anions from pairing. So fast a quench leaves more disorder than a real glass has, and the composition may really crystallise or unmix.", "cell": "Number 3 of 6. One cell's values scatter about the glass's.", "atoms_in_the_cell": {"In": 38, "O": 61, "Sn": 2}, "structure": {"method": "A learned potential's quench, last relaxed in r²SCAN+rVV10 by our DFT code.", "cubic_cell_side_angstrom": 11.043, "positions_angstrom": {"In": [[2.04, 7.55, 4.5], [5.32, 7.24, 6.85], [5.89, 7.28, 1.23], [7.9, 2.63, 7.62], [7.18, 5.19, 9.56], [10.95, 4.56, 7.3], [5.32, 1.94, 5.53], [7.72, 2.7, 1.55], [4.73, 4.27, 0.89], [2.85, 9.29, 1.27], [9.19, 2.83, 4.79], [10.6, 8.27, 6.85], [2.21, 1.87, 6.78], [2.01, 0.4, 10.11], [3.14, 9.78, 7.14], [8.11, 7.82, 3.96], [0.7, 7.71, 9.45], [10.56, 5.11, 3.51], [2.38, 0.08, 4.1], [7.7, 10.85, 3.1], [10.67, 9.17, 1.36], [2.44, 3.7, 3.52], [10.45, 10.39, 4.51], [7.98, 0.25, 10.55], [3.91, 6.76, 9.73], [1.68, 6.34, 1.38], [4.75, 0.94, 1.94], [5.11, 10.09, 9.75], [5.18, 9.56, 4.37], [8.2, 5.92, 6.6], [0.16, 1.67, 2.13], [7.33, 10.24, 6.8], [3.47, 4.81, 6.45], [10.57, 0.59, 7.54], [6.31, 4.59, 4.02], [1.83, 3.88, 10.64], [10.07, 2.75, 10.31], [9.48, 5.8, 0.79]], "O": [[5.66, 2.81, 1.92], [6.59, 6.26, 5.3], [4.47, 5.72, 8.0], [9.05, 9.59, 11.03], [0.99, 1.97, 0.18], [9.49, 10.27, 6.54], [6.46, 1.1, 7.15], [0.68, 10.78, 2.7], [3.76, 3.04, 10.31], [8.75, 4.62, 8.11], [0.24, 4.03, 9.31], [4.08, 2.87, 7.26], [2.77, 4.47, 1.49], [9.29, 9.39, 2.95], [5.35, 9.28, 6.5], [2.8, 1.76, 2.85], [7.11, 3.26, 5.58], [9.74, 7.97, 8.78], [6.0, 0.94, 10.09], [9.43, 1.59, 0.91], [6.96, 0.57, 1.38], [8.26, 3.86, 3.16], [3.59, 0.69, 5.76], [0.3, 8.55, 4.96], [1.53, 8.14, 2.44], [9.83, 2.42, 6.74], [0.1, 4.69, 1.3], [3.05, 9.3, 5.08], [6.24, 8.72, 10.81], [5.45, 5.7, 10.65], [8.84, 7.68, 5.89], [0.26, 3.09, 3.64], [3.74, 10.94, 0.26], [3.9, 10.2, 2.8], [10.94, 7.31, 0.37], [9.26, 6.52, 2.77], [7.05, 6.97, 8.27], [8.42, 4.01, 11.03], [1.18, 9.36, 7.98], [9.79, 4.86, 5.47], [1.12, 1.4, 8.5], [9.07, 1.35, 9.08], [0.86, 0.56, 5.63], [9.29, 1.02, 3.8], [1.56, 5.66, 3.65], [1.22, 9.65, 10.92], [2.02, 6.06, 10.23], [7.36, 9.74, 4.82], [5.7, 5.53, 2.32], [6.34, 8.43, 2.92], [6.43, 3.4, 8.87], [1.65, 3.81, 6.24], [7.89, 6.71, 10.97], [3.74, 7.48, 0.77], [3.63, 6.68, 5.56], [4.01, 8.58, 8.73], [3.68, 0.35, 8.61], [7.3, 9.95, 8.82], [5.79, 0.66, 3.9], [4.32, 3.78, 4.65], [0.64, 6.53, 7.53]], "Sn": [[8.02, 8.3, 9.74], [4.91, 2.11, 8.92]]}}, "density": {"method": "The volume that VASP's r²SCAN+rVV10 gave after the learned potential's quench.", "known_error": "It was 4% from the measured density (root mean square) in 45 oxide glasses and dense films.", "g_per_cm3": 6.88}, "thermal_conductivity": {"method": "Calculated by the harmonic theory of Allen and Feldman, in r²SCAN+rVV10 without spin, by our plane-wave PAW DFT code. That relaxed the cell's atoms again at its volume, to 0.003 eV/Å, and found its force constants by perturbation theory, at 500 eV and Γ. They were interpolated to 4×4×4 wavevectors, with the long-ranged forces of the Born charges. A mode's diffusivity sums its couplings to the others by the heat flux, and we gave that sum's delta function a Gaussian's standard deviation of 0.96 meV, which is four spacings of the lower half of the modes. The modes have Bose–Einstein statistics, and the structure is frozen at every temperature. Anharmonicity, the long free paths of sound waves, any electrons' heat and a film's interfaces are left out.", "known_error": "It usually reads low, and it failed its check on films. For about 55 bulk oxide glasses at room temperature, it gave a median 0.8 of the measured value, and 0.65 to 1.1 for eight in ten. About a quarter of those were measured as diffusivities, which we multiplied by our own heat capacities. For 19 oxide and nitride films the median was 0.8 too, but that range was 0.5 to 1.6, and it predicted the changes between one laboratory's films no better than assuming none. In–Zn and In–Ga–Zn oxides read 0.45 to 0.75, and no oxide of Hf or Zr could be checked. Other temperatures are nearly unchecked, and the cold values can be much lower still, as Si₃N₄'s was at 100 K.", "at_300_k_w_per_m_k": 0.799, "along_x_y_and_z_at_300_k_w_per_m_k": [0.809, 0.787, 0.799], "by_temperature_w_per_m_k": {"100 K": 0.459, "150 K": 0.598, "200 K": 0.692, "250 K": 0.756, "300 K": 0.799, "400 K": 0.85, "500 K": 0.877, "600 K": 0.893}}, "dielectric_response": {"method": "Perturbation theory in r²SCAN+rVV10 by our DFT code, on a shifted 2×2×2 mesh, with the ions' part from the harmonic modes at Γ. One soft mode can dominate that part in a cell.", "known_error": "These weren't themselves checked against measurements. In 356 oxide cells both constants were a median 2% above those of a method in VASP, whose static constant erred by about 25% against measured oxides. That one was 1.6 to 1.8 times too high for five of nine films with much La or Zr, and only 0.4 to 0.6 of the four highest measured constants, those of Nb₂O₅, SrTa₂O₆, LaLuO₃ and a bismuth borate.", "electronic_dielectric_constant": 4.56, "static_dielectric_constant": 17.8, "mean_born_charges_e": {"In": 3.26, "O": -2.17, "Sn": 4.15}}, "notes_on_the_results": {"remarks": ["1 of the 6 melts showed Bragg peaks at first, and ended amorphous only when cooled again, faster."]}, "run_times": ["r²SCAN+rVV10 relaxation, perturbation theory with a field and Allen–Feldman sums in our DFT code (101 atoms): 737 s on 16 vCPUs (AMD EPYC)."]}